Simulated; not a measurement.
{"formula": "Tl2FeSnF6", "space_group": "Pmmn", "property": "band gap", "method": {"name": "HSE06, without phonons or spin–orbit coupling, but for the values that name the coupling", "program": "dft", "known_error": "In our tests on 44 magnetic insulators of 3d metals, HSE06 missed the measured gap, mostly an edge of absorption, by 0.7 eV on average, and was usually too wide."}, "notes": ["Whether the gap is direct is judged in the zone of the magnetic cell, which is twice as large as the crystal's primitive cell and folds its bands.", "That is with the moments along c, and is only an estimate, since a magnet's band edges may be other states in the two methods.", "The remaining notes are on the crystal's structure and ground state.", "r²SCAN+U can choose the wrong magnetic order, or give one to a crystal that really has none."], "caution": "The crystal's structure or ground state is in some doubt; see the notes after the results.", "structure": {"origin_choice": 2, "cell": {"a": 6.039, "b": 8.486, "c": 7.052}, "sites": [["Tl", "4e", 0.25, 0.5231, 0.2639], ["Fe", "2a", 0.25, 0.25, 0.8148], ["Sn", "2b", 0.25, 0.75, 0.7689], ["F", "4e", 0.25, 0.0032, 0.8535], ["F", "4f", -0.008, 0.25, 0.0185], ["F", "4f", 0.0075, 0.25, 0.6206]], "relaxed_in": "r²SCAN+U (U = 2.5 eV on Fe)", "starting_structure": "a calculated one from the Alexandria database"}, "values": {"band_gap_eV": 2.3, "gap_type": "direct", "least_direct_gap_eV": 2.3, "band_gap_with_spin_orbit_eV": 2.15, "sizes_of_the_largest_moments_within_atomic_spheres_μB": {"Fe": 3.45}}, "ground_state": {"method": "r²SCAN+U", "program": "dft", "energy_above_hull_meV_per_atom": 62, "band_gap_eV": 1.86, "band_gap_with_spin_orbit_eV": 1.71, "magnetic_order": "antiferromagnetic"}, "notes_on_the_results": {"notes": ["The gap with spin–orbit coupling is HSE06's, less the 0.15 eV that the coupling takes from the gap in r²SCAN+U on this structure.", "The remaining notes are on the crystal's structure and ground state.", "The crystal's relaxation moved far from the starting structure.", "The ground state's band edges weren't searched for again with spin–orbit coupling, so its gap with that may be too wide."]}, "run_times": {"this_property": ["HSE06 single point with band energies, 2 runs (40 atoms, 12 k-points, bands at 5 k-points, spin-polarised): 87 s to 2.7 min each on 32 vCPUs (Intel Xeon).", "PBEsol+U single point, 2 runs (40 atoms, 4 k-points, spin-polarised): 13 to 19 s each on 4 vCPUs (Intel Xeon).", "PBEsol+U search for the lowest filling of the orbitals (40 atoms, 4 k-points, spin-polarised, light settings): 3.8 min on 4 vCPUs (Intel Xeon).", "Together these used 2.5 vCPU-hours."]}}